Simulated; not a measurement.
{"formula": "C6H4BrCu2N5", "space_group": "Cc", "property": "Seebeck coefficient against doping and temperature", "of": {"carriers": "electrons"}, "method": {"name": "Boltzmann equation at a constant relaxation time, on r²SCAN's bands with spin–orbit coupling and without rVV10", "program": "The DFT code and BoltzTraP2 26.3.1", "known_error": "In our only tests with gaps over 1 eV in r²SCAN, on three oxides and TiCoSb, whose gaps reach 2.2 eV, it fell short of all 14 measured coefficients, typically by a third. Our checks add no k-points between the lines that a note describes, so a value can occasionally be off by several times what they show, above all where many bands cross near an edge, as in a supercell."}, "notes": ["Each mass is that of one parabolic band with as many electrons and the same conductivity or Seebeck coefficient. Those are of the electrons alone, and count the undoped crystal's own among them.", "While one sign of carrier conducts, the coefficient depends on how the relaxation time changes with energy, and not on its length. The second set of values has scattering in proportion to the density of states, which in doped crystals missed measurements by more, nearly always falling short, and sometimes had the wrong sign.", "The highest power factor is sought among the dopings of 10¹⁷ to 10²¹ per cm³ that give the coefficient the carriers' own sign, and leave the Fermi level within 0.5 eV of the gap.", "Doping only moves the Fermi level in the static crystal's bands, which is crude at 10²¹ per cm³. Phonon drag and polarons are left out, and whether the crystal can be so doped or so heated isn't calculated.", "The remaining notes are on the crystal's structure and ground state.", "r²SCAN binds monovalent Cu in halides too weakly against divalent Cu and the metal, by 0.3 to 0.5 eV for each Cu atom in our tests against measurement. So it makes the real CuCl, CuBr and CuI unstable, and halides with less Cu too stable.", "r²SCAN+rVV10 puts Cu's and Ag's filled d levels too high, so such a compound's gap is typically 0.6 to 1.1 eV too narrow, and can close."], "caution": "Some of these results are doubtful; see the notes after them.", "structure": {"cell": {"a": 19.565, "b": 3.679, "c": 11.498, "beta": 103.43}, "sites": [["Cu", "4a", 0, 0.03, 0], ["Cu", "4a", 0.0977, 0.1493, 0.8151], ["C", "4a", 0.2143, 0.0437, 0.7173], ["C", "4a", 0.2446, 0.3288, 0.9006], ["C", "4a", 0.2809, 0.0932, 0.6996], ["C", "4a", 0.3131, 0.3812, 0.8909], ["C", "4a", 0.3318, 0.2717, 0.7863], ["C", "4a", 0.3985, 0.3556, 0.7577], ["N", "4a", 0.1949, 0.1678, 0.8152], ["N", "4a", 0.4055, 0.325, 0.645], ["N", "4a", 0.4576, 0.4885, 0.8289], ["N", "4a", 0.4693, 0.4424, 0.646], ["N", "4a", 0.5017, 0.4612, 0.2565], ["H", "4a", 0.1743, 0.0954, 0.1516], ["H", "4a", 0.227, 0.4283, 0.9776], ["H", "4a", 0.2936, -0.0025, 0.6181], ["H", "4a", 0.3497, 0.5197, 0.9624], ["Br", "4a", 0.0906, 0.4694, 0.5059]], "relaxed_in": "r²SCAN+rVV10", "starting_structure": "a measured one from the Crystallography Open Database"}, "values": {"net_doping_per_cm3": [1e+18, 1e+19, 1e+20, 1e+21], "seebeck_coefficient_microvolt_per_K": {"300 K": [-713, -515, -317, -129], "600 K": [-771, -573, -375, -176], "900 K": [-607, -585, -388, -185]}, "seebeck_coefficient_with_scattering_by_density_of_states_microvolt_per_K": {"300 K": [-692, -494, -296, -108], "600 K": [-751, -553, -355, -156], "900 K": [-528, -569, -374, -171]}, "seebeck_coefficient_by_axis_microvolt_per_K": {"best conducting": {"300 K": [-715, -516, -319, -134], "600 K": [-777, -578, -380, -182], "900 K": [-762, -592, -393, -189]}, "second": {"300 K": [-719, -520, -322, -120], "600 K": [-755, -556, -358, -153], "900 K": [-382, -564, -372, -167]}, "third": {"300 K": [-676, -477, -278, -70], "600 K": [-719, -521, -322, -117], "900 K": [385, -498, -346, -142]}}, "conductivity_over_relaxation_time_1e18_per_ohm_m_s": {"300 K": [0.0051, 0.051, 0.5, 4.1], "600 K": [0.0036, 0.036, 0.35, 3.2], "900 K": [0.0035, 0.027, 0.27, 2.4]}, "conductivity_over_relaxation_time_by_axis_1e18_per_ohm_m_s": {"best conducting": {"300 K": [0.012, 0.12, 1.2, 9.7], "600 K": [0.0086, 0.086, 0.85, 7.8], "900 K": [0.0079, 0.067, 0.66, 6.1]}, "second": {"300 K": [0.0026, 0.026, 0.26, 2.3], "600 K": [0.0017, 0.017, 0.17, 1.5], "900 K": [0.0018, 0.012, 0.12, 1.0]}, "third": {"300 K": [0.00078, 0.0078, 0.075, 0.51], "600 K": [0.00037, 0.0037, 0.036, 0.27], "900 K": [0.00083, 0.0023, 0.022, 0.18]}}, "undoped_seebeck_coefficient_microvolt_per_K": {"600 K": null, "900 K": -134}, "undoped_seebeck_coefficient_with_scattering_by_density_of_states_microvolt_per_K": {"600 K": 207, "900 K": 29}, "undoped_seebeck_coefficient_by_axis_microvolt_per_K": {"best conducting": {"600 K": -655, "900 K": -667}, "second": {"600 K": 539, "900 K": null}, "third": {"600 K": 318, "900 K": null}}, "undoped_conductivity_over_relaxation_time_1e18_per_ohm_m_s": {"600 K": 2.3e-05, "900 K": 0.0021}, "undoped_conductivity_over_relaxation_time_by_axis_1e18_per_ohm_m_s": {"best conducting": {"600 K": 3.4e-05, "900 K": 0.0032}, "second": {"600 K": 2e-05, "900 K": 0.0015}, "third": {"600 K": 1.6e-05, "900 K": 0.0015}}, "undoped_carriers_of_each_sign_per_cm3": {"600 K": 3500000000000000.0, "900 K": 4.5e+17}, "fermi_level_above_the_conduction_band_bottom_eV": {"300 K": [-0.17, -0.1, -0.04, 0.03], "600 K": [-0.38, -0.26, -0.14, -0.01], "900 K": [-0.59, -0.42, -0.24, -0.05]}, "conductivity_mass_in_electron_masses": {"300 K": [5.5, 5.5, 5.6, 6.8], "600 K": [7.9, 7.9, 8.0, 8.8], "900 K": [10, 10, 11, 12]}, "seebeck_mass_in_electron_masses": {"300 K": [5.5, 5.5, 5.4, 4.9], "600 K": [4.3, 4.3, 4.3, 3.9], "900 K": [3.2, 3.2, 3.2, 2.8]}, "highest_power_factor_over_relaxation_time_1e10_W_per_m_K2_s": {"300 K": 7.6, "600 K": 9.9, "900 K": 8.4}, "doping_at_that_power_factor_per_cm3": {"300 K": 5e+20, "600 K": 9e+20, "900 K": 9e+20}, "seebeck_coefficient_at_that_power_factor_microvolt_per_K": {"300 K": -182, "600 K": -189, "900 K": -199}, "gap_of_these_bands_eV": 1.32}, "ground_state": {"method": "r²SCAN+rVV10", "program": "dft", "energy_above_hull_meV_per_atom": 268, "magnetic_order": "none"}, "notes_on_the_results": {"notes": ["The undoped crystal's own electrons and holes change the coefficient by 10 μV/K or more up to 10¹⁸ per cm³ at 900 K, and the second set's often at heavier doping and lower temperature too. Those values hang on the gap, and on giving electrons and holes the same relaxation time. r²SCAN usually makes a gap too narrow.", "The electrons are so heavy that they may hop rather than move in bands, which the calculation assumes.", "The bands have a gap of 1.32 eV, against a gap of 1.34 eV without spin–orbit coupling.", "Within 0.3 eV of their bottom, the conduction bands have minima at the zone-boundary point k = (0.5, 0.5, 0) (2 valleys), at a point near k = (0.01, 0.4, −0.5) (2 valleys, in one spin–orbit branch, 0.09 eV higher) and at the zone-boundary point k = (0, 0, 0.5) (one valley, in one spin–orbit branch, 0.10 eV higher). Here k is in the reciprocal axes of the conventional cell. Valleys with a barrier of under 15 meV between them count as one. Where the coupling parts the spins, a valley that is named for a point may lie beside it. Where two bands cross, the interpolation can make the crossing look like a valley.", "The sums count the calculated bands' states within 1.2 eV of the band edges, with BoltzTraP2's limit on the Fermi function's argument (fd._FD_XMAX) set to 60. For the second set, our script finds the mean squared velocity at each energy in bins of 0.005 meV, on up to eight randomly shifted k-meshes.", "BoltzTraP2 interpolated the bands from 385 k-points that symmetry leaves distinct, and misses further points near the edges by about 1 meV. The crystal's lattice planes lie up to 11.2 Å apart, so each k-point near a band edge was put on a line of 12 across the zone, at right angles to those planes. As a check, the sums were repeated with lines of half as many, and with a Fourier series that is smoother from one line to the next, each time with other random shifts. That changes the given tables of Seebeck coefficients and conductivities by 5% or less, with a coefficient's size taken as at least 86 μV/K and at most 500. Any that it changes by over 5%, or doesn't give, is null, as is an axis's coefficient wherever its conductivity is. So is any mass or power factor that rests on one, or itself changes by over 10%, or whose best doping isn't settled.", "The undoped values hang on the gap, and the coefficient above all on the assumption that electrons and holes have the same relaxation time. At 900 K the two sets disagree even in its sign, so the bands alone don't settle it. At 600 K they hold only for a perfect crystal, since a real one's defects can outnumber so few carriers. At 300 K so few carriers cross the gap that they aren't given.", "The values without an axis are for grains of all orientations side by side. In so low a symmetry the axes are the conductivity's principal ones, which are found anew at each doping and temperature. It can conduct under 5% as well along the third as it does at best, so the coefficient there is of little use, and a few carriers of the other sign can set it."]}, "run_times": {"this_property": ["r²SCAN single point (36 atoms, 24 k-points): 21 s on 4 vCPUs (AMD EPYC).", "r²SCAN single point (36 atoms, 120 k-points): 20 s on 16 vCPUs (AMD EPYC).", "r²SCAN single point with band energies, 2 runs (36 atoms, 24 k-points): 15 s (bands at 25 k-points) and 24 s (bands at 63 k-points) on 16 vCPUs (AMD EPYC).", "r²SCAN+SOC single point with band energies, 2 runs (36 atoms, 24 k-points): 90 s (bands at 36 k-points) and 3.1 min (bands at 133 k-points) on 16 vCPUs (Intel Xeon).", "r²SCAN+SOC single point with band energies, 2 runs (36 atoms, 24 k-points, bands at 131 k-points): 5.3 to 9.2 min each on 16 vCPUs (Intel Xeon).", "BoltzTraP2, band interpolation and Boltzmann transport, 3 runs (36 atoms, 38 bands): from 30 s (196 irreducible k-points) to 35 s (385 irreducible k-points) on 4 vCPUs (AMD EPYC), summing to 99 s.", "BoltzTraP2, band interpolation and search for valleys (36 atoms, 38 bands, 129 irreducible k-points): 4 s on 4 vCPUs (AMD EPYC).", "Together these used 5.5 vCPU-hours."]}}